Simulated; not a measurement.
{"series": "Ions by the loss of O from MOS, in the gas", "what_changes": "the central atom, M", "about": "These values are gathered from the members' own records, and the series may have further members that aren't given here. A pair of members is compared in the methods that have both. The methods disagree on it if two put it in opposite orders, each by more than any stated margin, and it's otherwise too close to tell if one is within that margin. Signs are counted likewise. A percentage is null where the mean size is within the margin. Agreement between methods doesn't show that they're right.", "quantities": [{"quantity": "the threshold at 0 K of dissociative attachment, with the electron on what is lost, in eV", "methods_and_checks": ["A threshold is the least energy that an electron has to bring for the parts at rest, with no barrier or resonance calculated, and a negative one means that the step gives out energy. Single points in PySCF, in a triple-zeta basis with diffuse functions (quadruple zeta for CCSD(T)), on ωB97X-D3(BJ) structures, with a shared spin–orbit shift and, unless the value is vertical, zero-point energy. A member may never have been made. Each ion has the lowest form that any start reached. Other isomers weren't searched for, and may lie lower. Thresholds of attachment aren't checked against measurements."], "members": [{"member": "e⁻ + MoOS → MoS + O⁻", "note": "CCSD(T) is unsure, since its triples move it by 0.66 eV for this value.", "ωB97M-V": 4.7, "PBE0-D3(BJ)": 4.68, "r²SCAN-D4": 4.94, "B2GP-PLYP-D3(BJ)": 5.32, "CCSD(T)": 5.02}, {"member": "e⁻ + WOS → WS + O⁻", "note": "The methods disagree on the spin of WOS: the triplet is lower in PBE0-D3(BJ), by up to 0.05 eV. The relaxed WOS is taken as the singlet in every method. The methods disagree on the spin of WS: the quintet is lower in PBE0-D3(BJ) and r²SCAN-D4, by up to 0.31 eV. The relaxed WS is taken as the triplet in every method. Its own record has more doubts.", "ωB97M-V": 5.37, "PBE0-D3(BJ)": 5.66, "r²SCAN-D4": 6.11, "B2GP-PLYP-D3(BJ)": 5.84, "CCSD(T)": 5.56}, {"member": "e⁻ + COS → CS + O⁻", "ωB97M-V": 5.51, "PBE0-D3(BJ)": 5.84, "r²SCAN-D4": 5.85, "B2GP-PLYP-D3(BJ)": 5.61, "CCSD(T)": 5.42}], "agreement": {"margin": 0.05, "all methods": {"on_each_member's_sign": {"agree": 3, "disagree": 0}, "on_each_pair's_order": {"agree": 2, "disagree": 1}}, "PBE0-D3(BJ) against ωB97M-V": {"on_each_member's_sign": {"agree": 3, "disagree": 0}, "on_each_pair's_order": {"agree": 3, "disagree": 0}, "mean_difference": 0.2, "mean_absolute_difference_as_percent_of_the_mean_size": 4.1, "mean_absolute_difference_in_changes_between_members_as_percent_of_their_mean_size": 43.2}, "r²SCAN-D4 against ωB97M-V": {"on_each_member's_sign": {"agree": 3, "disagree": 0}, "on_each_pair's_order": {"agree": 2, "disagree": 1}, "mean_difference": 0.44, "mean_absolute_difference_as_percent_of_the_mean_size": 8.5, "mean_absolute_difference_in_changes_between_members_as_percent_of_their_mean_size": 61.7}, "B2GP-PLYP-D3(BJ) against ωB97M-V": {"on_each_member's_sign": {"agree": 3, "disagree": 0}, "on_each_pair's_order": {"agree": 2, "disagree": 1}, "mean_difference": 0.397, "mean_absolute_difference_as_percent_of_the_mean_size": 7.6, "mean_absolute_difference_in_changes_between_members_as_percent_of_their_mean_size": 64.2}, "CCSD(T) against ωB97M-V": {"on_each_member's_sign": {"agree": 3, "disagree": 0}, "on_each_pair's_order": {"agree": 2, "disagree": 1}, "mean_difference": 0.14, "mean_absolute_difference_as_percent_of_the_mean_size": 3.9, "mean_absolute_difference_in_changes_between_members_as_percent_of_their_mean_size": 50.6}}}, {"quantity": "the threshold at 0 K of dissociative ionisation, in eV", "methods_and_checks": ["A threshold is the least energy that an electron has to bring for the parts at rest, with no barrier or resonance calculated, and a negative one means that the step gives out energy. Single points in PySCF, in a triple-zeta basis with diffuse functions (quadruple zeta for CCSD(T)), on ωB97X-D3(BJ) structures, with a shared spin–orbit shift and, unless the value is vertical, zero-point energy. A member may never have been made. Each ion has the lowest form that any start reached. Other isomers weren't searched for, and may lie lower. The check that follows covers only the members that are marked as within it. On 16 measured thresholds of dissociative ionisation (of halomethanes, three hydrides and three carbonyls), ωB97M-V is off by a mean of 0.25 eV (2.1%), which passes the limit of 3% that was set beforehand, as do its trends."], "members": [{"member": "e⁻ + MoOS → MoS⁺ + O + 2 e⁻", "note": "CCSD(T) is unsure, since its triples move it by 0.78 eV for this value. In the reference determinant of CCSD(T), MoS⁺ is a mixture of spins (⟨S²⟩ is 4.11, against 3.75 for a pure quartet), which makes CCSD(T) and B2GP-PLYP-D3(BJ) less sure.", "ωB97M-V": 13.51, "PBE0-D3(BJ)": 13.49, "r²SCAN-D4": 13.89, "B2GP-PLYP-D3(BJ)": 14.01, "CCSD(T)": 13.68}, {"member": "e⁻ + WOS → WS⁺ + O + 2 e⁻", "note": "The methods disagree on the spin of WOS: the triplet is lower in PBE0-D3(BJ), by up to 0.05 eV. The relaxed WOS is taken as the singlet in every method. CCSD(T) is unsure, since its triples move it by 0.69 eV for this value. Its own record has more doubts.", "ωB97M-V": 14.48, "PBE0-D3(BJ)": 14.33, "r²SCAN-D4": 14.75, "B2GP-PLYP-D3(BJ)": 14.74, "CCSD(T)": 14.5}, {"member": "e⁻ + COS → CS⁺ + O + 2 e⁻", "note": "In the reference determinant of B2GP-PLYP-D3(BJ), CS⁺ is a mixture of spins (⟨S²⟩ is 0.97, against 0.75 for a pure doublet), which makes B2GP-PLYP-D3(BJ) less sure.", "ωB97M-V": 18.44, "PBE0-D3(BJ)": 18.49, "r²SCAN-D4": 18.5, "B2GP-PLYP-D3(BJ)": 18.42, "CCSD(T)": 18.15}], "agreement": {"margin": 0.05, "all methods": {"on_each_member's_sign": {"agree": 3, "disagree": 0}, "on_each_pair's_order": {"agree": 3, "disagree": 0}}, "PBE0-D3(BJ) against ωB97M-V": {"on_each_member's_sign": {"agree": 3, "disagree": 0}, "on_each_pair's_order": {"agree": 3, "disagree": 0}, "mean_difference": -0.04, "mean_absolute_difference_as_percent_of_the_mean_size": 0.5, "mean_absolute_difference_in_changes_between_members_as_percent_of_their_mean_size": 4.1}, "r²SCAN-D4 against ωB97M-V": {"on_each_member's_sign": {"agree": 3, "disagree": 0}, "on_each_pair's_order": {"agree": 3, "disagree": 0}, "mean_difference": 0.237, "mean_absolute_difference_as_percent_of_the_mean_size": 1.5, "mean_absolute_difference_in_changes_between_members_as_percent_of_their_mean_size": 6.5}, "B2GP-PLYP-D3(BJ) against ωB97M-V": {"on_each_member's_sign": {"agree": 3, "disagree": 0}, "on_each_pair's_order": {"agree": 3, "disagree": 0}, "mean_difference": 0.247, "mean_absolute_difference_as_percent_of_the_mean_size": 1.7, "mean_absolute_difference_in_changes_between_members_as_percent_of_their_mean_size": 10.5}, "CCSD(T) against ωB97M-V": {"on_each_member's_sign": {"agree": 3, "disagree": 0}, "on_each_pair's_order": {"agree": 3, "disagree": 0}, "mean_difference": -0.0333, "mean_absolute_difference_as_percent_of_the_mean_size": 1.0, "mean_absolute_difference_in_changes_between_members_as_percent_of_their_mean_size": 9.3}}}, {"quantity": "the threshold at 0 K of dissociative attachment, with the electron on what remains, in eV", "methods_and_checks": ["A threshold is the least energy that an electron has to bring for the parts at rest, with no barrier or resonance calculated, and a negative one means that the step gives out energy. Single points in PySCF, in a triple-zeta basis with diffuse functions (quadruple zeta for CCSD(T)), on ωB97X-D3(BJ) structures, with a shared spin–orbit shift and, unless the value is vertical, zero-point energy. A member may never have been made. Each ion has the lowest form that any start reached. Other isomers weren't searched for, and may lie lower. Thresholds of attachment aren't checked against measurements."], "members": [{"member": "e⁻ + MoOS → MoS⁻ + O", "note": "CCSD(T) is unsure, since its triples move it by 0.88 eV for this value.", "ωB97M-V": 4.61, "PBE0-D3(BJ)": 4.5, "r²SCAN-D4": 4.84, "B2GP-PLYP-D3(BJ)": 5.17, "CCSD(T)": 4.9}, {"member": "e⁻ + WOS → WS⁻ + O", "note": "The methods disagree on the spin of WOS: the triplet is lower in PBE0-D3(BJ), by up to 0.05 eV. The relaxed WOS is taken as the singlet in every method. The methods disagree on the spin of WS⁻: the sextet is lower in PBE0-D3(BJ) and r²SCAN-D4, by up to 0.14 eV. The relaxed WS⁻ is taken as the quartet in every method. Its own record has more doubts.", "ωB97M-V": 5.24, "PBE0-D3(BJ)": 5.4, "r²SCAN-D4": 5.88, "B2GP-PLYP-D3(BJ)": 5.82, "CCSD(T)": 5.43}, {"member": "e⁻ + COS → CS⁻ + O", "ωB97M-V": 6.91, "PBE0-D3(BJ)": 6.92, "r²SCAN-D4": 7.03, "B2GP-PLYP-D3(BJ)": 6.93, "CCSD(T)": 6.78}], "agreement": {"margin": 0.05, "all methods": {"on_each_member's_sign": {"agree": 3, "disagree": 0}, "on_each_pair's_order": {"agree": 3, "disagree": 0}}, "PBE0-D3(BJ) against ωB97M-V": {"on_each_member's_sign": {"agree": 3, "disagree": 0}, "on_each_pair's_order": {"agree": 3, "disagree": 0}, "mean_difference": 0.02, "mean_absolute_difference_as_percent_of_the_mean_size": 1.7, "mean_absolute_difference_in_changes_between_members_as_percent_of_their_mean_size": 11.7}, "r²SCAN-D4 against ωB97M-V": {"on_each_member's_sign": {"agree": 3, "disagree": 0}, "on_each_pair's_order": {"agree": 3, "disagree": 0}, "mean_difference": 0.33, "mean_absolute_difference_as_percent_of_the_mean_size": 5.9, "mean_absolute_difference_in_changes_between_members_as_percent_of_their_mean_size": 22.6}, "B2GP-PLYP-D3(BJ) against ωB97M-V": {"on_each_member's_sign": {"agree": 3, "disagree": 0}, "on_each_pair's_order": {"agree": 3, "disagree": 0}, "mean_difference": 0.387, "mean_absolute_difference_as_percent_of_the_mean_size": 6.9, "mean_absolute_difference_in_changes_between_members_as_percent_of_their_mean_size": 24.3}, "CCSD(T) against ωB97M-V": {"on_each_member's_sign": {"agree": 3, "disagree": 0}, "on_each_pair's_order": {"agree": 3, "disagree": 0}, "mean_difference": 0.117, "mean_absolute_difference_as_percent_of_the_mean_size": 3.6, "mean_absolute_difference_in_changes_between_members_as_percent_of_their_mean_size": 18.3}}}]}